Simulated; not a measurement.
{"formula": "Sc3Ru", "space_group": "Cmcm", "property": "Mössbauer parameters", "of": {"nucleus": "99Ru"}, "method": {"name": "r²SCAN", "program": "dft", "known_error": "In our tests its isomer shifts missed 11 measured ones by 0.06 mm/s on average, of a range of 1.9."}, "notes": ["The parameters are for atoms at rest. Velocities are for the γ ray of 89.4 keV. The coupling is eQVzz, for the excited level's tabulated quadrupole moment Q of +231 mb (Stone, IAEA, INDC(NDS)-0833, 2021).", "The isomer shift is against Ru metal, from the density at the nucleus by a straight line that is fitted to the measured shifts of 11 sites. Four of those are complex ions, which we calculated in salts of our own choice. We haven't compared this nucleus's calculated couplings with measured ones."], "caution": "The crystal's structure or ground state is in some doubt; see the notes after the results.", "structure": {"cell": {"a": 3.658, "b": 10.912, "c": 8.433}, "sites": [["Sc", "4c", 0, 0.0693, 0.25], ["Sc", "8f", 0, 0.3593, 0.0652], ["Ru", "4c", 0, 0.7404, 0.25]], "relaxed_in": "r²SCAN", "starting_structure": "a calculated one from the Open Quantum Materials Database"}, "values": {"sites": {"Ru": {"isomer_shift_mm_per_s": 0.29, "quadrupole_coupling_mm_per_s": 0.32, "Vzz_1e21_V_per_m2": 4.14, "asymmetry": 0.41, "Vzz_axis": "along a"}}}, "ground_state": {"method": "r²SCAN", "program": "dft", "energy_above_hull_meV_per_atom": 26, "magnetic_order": "none"}, "notes_on_the_results": {"notes": ["By Löwdin's projections, Ru's d orbitals hold 7.69 electrons, and dxy + dx²−y² − (dxz + dyz)/2 − dz² is −0.03, with z along the axis of Vzz. These counts move charge from anions to cations, so they compare only between sites with like neighbours, and to about 0.03 electron. A positive imbalance makes Vzz more positive, but uneven p orbitals, which aren't counted, often outweigh it.", "The remaining notes are on the crystal's structure and ground state.", "Another structure of this formula, one built by analogy with a form of Lu₃Ru, in space group Pnma, lies 14 meV per atom below the crystal."]}, "run_times": {"this_property": ["r²SCAN single point with electric field gradients, 2 runs (8 atoms): 10 s (1,080 k-points) and 18 s (2,520 k-points) on 16 vCPUs (AMD EPYC).", "r²SCAN single point (8 atoms, 600 k-points): 29 s on 4 vCPUs (AMD EPYC).", "Together these used 9.4 vCPU-minutes."]}}